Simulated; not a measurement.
{"formula": "LuRu3B2", "space_group": "P6/mmm", "property": "Mössbauer parameters", "of": {"nucleus": "99Ru"}, "method": {"name": "r²SCAN", "program": "dft", "known_error": "In our tests its isomer shifts missed 11 measured ones by 0.06 mm/s on average, of a range of 1.9."}, "notes": ["The parameters are for atoms at rest. Velocities are for the γ ray of 89.4 keV. The coupling is eQVzz, for the excited level's tabulated quadrupole moment Q of +231 mb (Stone, IAEA, INDC(NDS)-0833, 2021).", "The isomer shift is against Ru metal, from the density at the nucleus by a straight line that is fitted to the measured shifts of 11 sites. Four of those are complex ions, which we calculated in salts of our own choice. We haven't compared this nucleus's calculated couplings with measured ones.", "Spin–orbit coupling is left out, which can move the gradients at and beside Lu. In our tests it moved some heavy elements' by next to nothing, and Bi's in Bi₂Se₃ by over half."], "values": {"sites": {"Ru": {"isomer_shift_mm_per_s": -0.16, "quadrupole_coupling_mm_per_s": -0.53, "Vzz_1e21_V_per_m2": -6.84, "asymmetry": 0.73, "Vzz_axis": "at right angles to c"}}}, "structure": {"cell": {"a": 5.442, "c": 3.005}, "sites": [["Lu", "1a", 0, 0, 0], ["Ru", "3g", 0.5, 0, 0.5], ["B", "2c", "1/3", "2/3", 0]], "relaxed_in": "r²SCAN", "starting_structure": "a measured one from the Crystallography Open Database"}, "ground_state": {"method": "r²SCAN", "program": "dft", "energy_above_hull_meV_per_atom": 35, "magnetic_order": "none"}, "notes_on_the_results": {"notes": ["By Löwdin's projections, Ru's d orbitals hold 7.24 electrons, and dxy + dx²−y² − (dxz + dyz)/2 − dz² is +0.26, with z along the axis of Vzz. These counts move charge from anions to cations, so they compare only between sites with like neighbours, and to about 0.03 electron. A positive imbalance makes Vzz more positive, but uneven p orbitals, which aren't counted, often outweigh it."]}, "run_times": {"this_property": ["r²SCAN single point with electric field gradients, 2 runs (6 atoms): 24 s (3,024 k-points) and 30 s (6,075 k-points) on 4 vCPUs.", "r²SCAN single point (6 atoms, 1,296 k-points): 17 s on 4 vCPUs (Intel Xeon).", "Together these used 4.7 vCPU-minutes."]}}